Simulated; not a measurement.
{"formula": "CaMg2Ag4Zn", "space_group": "R-3m", "property": "relaxed structure and formation energy", "method": {"name": "r²SCAN", "program": "dft", "known_error": "On alloys and other crystals with few anions or none in our tests, it missed measured formation enthalpies by 0.05 eV per atom and volumes by 1.5% on average. Its competing phases and elements may have used any of our builds. Put on one zero, their energies agreed within 0.13 meV per atom in nine of ten, but about one magnetic run in fifty ended in another state."}, "notes": ["A learned potential took the relaxation's first steps, and DFT finished it. No distortion of lower symmetry was looked for, except any that an order of spins or orbitals brings, so the crystal may be unstable against one.", "The hull is built from a list of measured and predicted phases of these elements, in the same method. Most of those were relaxed by a learned potential and then loosely by DFT, which in a few left the potential's cell as it was.", "In our tests the cohesive energies of 22 transition metals missed by 0.4 eV per atom on average, and a compound carries its elements' errors in proportion.", "The states at the Fermi level are averaged over about 0.1 eV.", "A label such as Ag1 counts that element's sites, in the structure's order.", "Our list of phases has no other structure of this formula, so none was compared."], "values": {"formation_energy_eV_per_atom": -0.147, "energy_above_hull_meV_per_atom": 88, "cohesive_energy_eV_per_atom": 2.45, "band_gap_eV": 0.0, "states_at_fermi_level_per_eV_per_atom": 0.33, "unenhanced_sommerfeld_coefficient_mJ_per_K2_per_mol_of_atoms": 0.79, "density_g_per_cm3": 6.12, "volume_Å3_per_atom": 19.85, "magnetic_order": "none", "dimensions_of_bonding": 3, "is_polar": false, "nearest_neighbours_Å": {"Ag–Zn": 2.6, "Mg–Ag": 2.76, "Ca–Ag": 3.16}, "neighbours": {"Ca": "8 Ag (6 at 3.16 and 2 at 3.35 Å) and 6 Mg at 3.60 Å", "Mg": "7 Ag (3 at 2.76 and 4 at 2.83 Å), 3 Zn at 3.26 Å and 3 Ca at 3.60 Å", "Ag1": "4 Mg at 2.83 Å, 3 Zn at 2.83 Å, 6 Ag (3 at 3.13 and 3 at 3.27 Å) and 1 Ca at 3.35 Å", "Ag2": "1 Zn at 2.60 Å, 3 Mg at 2.76 Å, 3 Ag at 3.13 Å and 3 Ca at 3.16 Å", "Zn": "8 Ag (2 at 2.60 and 6 at 2.83 Å) [cube]"}, "lowest_mixture_of_other_formulas": [{"formula": "MgAg", "space_group": "Pm-3m", "share_of_atoms": 0.5, "formation_energy_eV_per_atom": -0.211, "structure_is_from": "the Materials Project"}, {"formula": "CaAg2", "space_group": "Imma", "share_of_atoms": 0.25, "formation_energy_eV_per_atom": -0.28, "structure_is_from": "the Materials Project"}, {"formula": "CaAg2Zn3", "space_group": "P6/mmm", "share_of_atoms": 0.25, "formation_energy_eV_per_atom": -0.238, "structure_is_from": "Alexandria"}], "energy_above_that_mixture_meV_per_atom": 88}, "structure": {"cell": {"a": 4.619, "c": 25.781}, "sites": [["Ca", "3a", 0, 0, 0], ["Mg", "6c", 0, 0, 0.2397], ["Ag", "6c", 0, 0, 0.1298], ["Ag", "6c", 0, 0, 0.3993], ["Zn", "3b", 0, 0, 0.5]], "relaxed_in": "r²SCAN", "before_relaxation": {"source": "a calculated one from the Alexandria database", "space_group": "R-3m", "cell": {"a": 4.714, "c": 25.013}, "sites": [["Ca", "3a", 0, 0, 0], ["Mg", "6c", 0, 0, 0.2434], ["Ag", "6c", 0, 0, 0.1291], ["Ag", "6c", 0, 0, 0.3942], ["Zn", "3b", 0, 0, 0.5]]}}, "notes_on_the_results": {"notes": ["The formation energy is relative to fcc Ca, hcp Mg, fcc Ag and hcp Zn.", "No lower state came from starting with parallel spins."]}, "run_times": {"relaxation_and_ground_state": ["The learned potential PET-MAD, first guess at the structure, which DFT may not use (8 atoms): 15 s on 4 vCPUs (AMD EPYC).", "r²SCAN single point, 5 runs (8 atoms): from 9 s (256 k-points, light settings) to 18 s (64 k-points, spin-polarised) on 4 vCPUs, summing to 68 s.", "r²SCAN relaxation (8 atoms, 256 k-points, 4 steps): 33 s on 4 vCPUs (Intel Xeon).", "r²SCAN single point with band energies (8 atoms, 338 k-points, bands at 154 k-points): 8 s on 16 vCPUs (AMD EPYC).", "Together these used 9.9 vCPU-minutes."]}}